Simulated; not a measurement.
{"formula": "Zn(NH3)2Se4", "space_group": "P2_1", "property": "band gap under pressure", "method": {"name": "r²SCAN+rVV10, from cells of slightly less and more volume with the shape and atoms relaxed, at 0 K", "program": "dft", "known_error": "In our tests of r²SCAN on nine mostly stiff crystals without moments, the gap's dE/d ln V was on average 1.0 eV from the measured one and its dE/dP 7 meV per GPa, though a soft crystal's error per GPa can be many times that."}, "notes": ["Its molecules, chains or layers are only weakly bound to one another, so the modulus, and any slope per GPa, is rough.", "The remaining notes are on the crystal's structure and ground state.", "The gap in r²SCAN+rVV10 is typically 20 to 30% too narrow, by our tests."], "caution": "Some of these results are doubtful; see the notes after them.", "structure": {"cell": {"a": 5.75, "b": 11.36, "c": 6.334, "beta": 113.74}, "sites": [["Zn", "2a", 0.1708, 0, 0.1148], ["N", "2a", 0.1521, 0.1176, 0.8659], ["N", "2a", 0.1884, 0.5072, 0.8945], ["H", "2a", 0.0307, 0.6411, 0.2338], ["H", "2a", 0.1887, 0.5135, 0.7339], ["H", "2a", 0.2284, 0.0868, 0.7556], ["H", "2a", 0.3056, 0.4385, 0.9737], ["H", "2a", 0.2748, 0.5818, 0.9806], ["H", "2a", 0.2472, 0.1932, 0.937], ["Se", "2a", 0.0302, 0.8197, 0.6162], ["Se", "2a", 0.2853, 0.8092, 0.0199], ["Se", "2a", 0.3847, 0.2758, 0.4246], ["Se", "2a", 0.4621, 0.0709, 0.4878]], "relaxed_in": "r²SCAN+rVV10", "starting_structure": "a calculated one from the Materials Project"}, "values": {"gap_slope_with_pressure_meV_per_GPa": -94.1, "gap_slope_with_log_volume_eV": 1.77, "least_direct_gap_slope_with_log_volume_eV": null, "hydrostatic_bulk_modulus_GPa": 18.8}, "ground_state": {"method": "r²SCAN+rVV10", "program": "dft", "energy_above_hull_meV_per_atom": 0, "band_gap_eV": 1.27, "magnetic_order": "none"}, "notes_on_the_results": {"notes": ["With 2% less and more volume (steps of 0.02 in ln V), and the shape and atoms relaxed, the pressure changes by +0.40 and −0.35 GPa, which is a bulk modulus of 18.8 GPa. Each 1% of volume changes a by 0.38%, b by 0.30% and c by 0.36%, and the angles too.", "The r²SCAN+rVV10 gap changes by −36 meV when squeezed and by +35 meV when stretched, so dE/d ln V is 1.77 eV and dE/dP is −94.1 meV per GPa.", "The least direct gap changes by −42 meV when squeezed and by +32 meV when stretched. Those make no single slope. The squeezed side alone gives a dE/d ln V of 2.08 eV and the stretched side 1.58, and neither counts as a result."]}, "run_times": {"this_property": ["r²SCAN+rVV10 relaxation in a fixed cell, 7 runs (26 atoms, 126 k-points): from 40 s (4 steps) to 98 s (7 steps) on 16 vCPUs (AMD EPYC), summing to 7.5 min.", "r²SCAN+rVV10 single point with band energies, 3 runs (26 atoms, 24 k-points, bands at 52 k-points): 13 to 18 s each on 16 vCPUs (AMD EPYC), summing to 48 s.", "Together these used 2.2 vCPU-hours."]}}